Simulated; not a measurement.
{"formula": "La2InN3", "space_group": "C2/c", "property": "electric field gradients and quadrupole couplings", "method": {"name": "r²SCAN", "program": "dft", "known_error": "In our tests on 74 crystals, 83 quadrupole couplings of various elements lay typically 10% from the measured ones, and within 25% four times in five, though small ones can be far off."}, "notes": ["The gradients are for atoms at rest. Vzz is the tensor's principal value of largest size. A coupling is the size of eQVzz/h, for the isotope's tabulated quadrupole moment Q (Stone, IAEA, INDC(NDS)-0833, 2021). A site's number counts its element's sites in the structure's order.", "Spin–orbit coupling is left out, which can move the gradients at and beside In. In our tests it moved some heavy elements' by next to nothing, and Bi's in Bi₂Se₃ by over half.", "The remaining notes are on the crystal's structure and ground state.", "The gap in r²SCAN is typically 20 to 30% too narrow, by our tests."], "caution": "Some of these results are doubtful; see the notes after them.", "structure": {"cell": {"a": 5.991, "b": 11.255, "c": 12.42, "beta": 94.38}, "sites": [["La", "8f", 0.2175, 0.1112, 0.4254], ["La", "8f", 0.2311, 0.2064, 0.8561], ["In", "8f", 0.2189, 0.497, 0.3391], ["N", "4e", 0, 0.6227, 0.25], ["N", "4e", 0, 0.9662, 0.25], ["N", "8f", 0.148, 0.3155, 0.3845], ["N", "8f", 0.1854, 0.1073, 0.023]], "relaxed_in": "r²SCAN", "starting_structure": "a guess, made by putting other elements into another crystal's structure, and relaxing or resizing it with learned potentials"}, "values": {"sites": {"La1": {"Vzz_1e21_V_per_m2": 11.8, "asymmetry": 0.71, "isotope": "139La", "quadrupole_coupling_size_MHz": 58.9, "highest_NQR_line_MHz": 12.0}, "La2": {"Vzz_1e21_V_per_m2": -14.2, "asymmetry": 0.91, "isotope": "139La", "quadrupole_coupling_size_MHz": 70.8, "highest_NQR_line_MHz": 13.8}, "In": {"Vzz_1e21_V_per_m2": 4.55, "asymmetry": 0.98, "isotope": "115In", "quadrupole_coupling_size_MHz": 84.9, "highest_NQR_line_MHz": 13.0}, "N1": {"Vzz_1e21_V_per_m2": -3.3, "asymmetry": 0.71, "isotope": "14N", "quadrupole_coupling_size_MHz": 1.63, "highest_NQR_line_MHz": 1.51}, "N2": {"Vzz_1e21_V_per_m2": 3.99, "asymmetry": 0.14, "isotope": "14N", "quadrupole_coupling_size_MHz": 1.97, "highest_NQR_line_MHz": 1.55}, "N3": {"Vzz_1e21_V_per_m2": 3.9, "asymmetry": 0.08, "isotope": "14N", "quadrupole_coupling_size_MHz": 1.93, "highest_NQR_line_MHz": 1.48}, "N4": {"Vzz_1e21_V_per_m2": 2.9, "asymmetry": 0.36, "isotope": "14N", "quadrupole_coupling_size_MHz": 1.43, "highest_NQR_line_MHz": 1.2}}}, "ground_state": {"method": "r²SCAN", "program": "dft", "energy_above_hull_meV_per_atom": 40, "magnetic_order": "none"}, "notes_on_the_results": {"notes": ["By Löwdin's projections, In's p orbital along the axis of Vzz holds 0.52 electrons, and the two across it 0.54 each on average. These counts move charge from anions to cations, so they compare only between sites with like neighbours, and to about 0.03 electron. In our tests an imbalance of under 0.2 electron followed the gradient poorly.", "Where the asymmetry is near 1, Vzz's sign and axis say little."]}, "run_times": {"this_property": ["r²SCAN single point with electric field gradients (24 atoms, 120 k-points): 25 s on 16 vCPUs (AMD EPYC).", "r²SCAN single point (24 atoms, 120 k-points): 21 s on 16 vCPUs (AMD EPYC).", "Together these used 12 vCPU-minutes."]}}